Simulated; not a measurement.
{"formula": "Y8NiAu2", "space_group": "C2/m", "property": "Mössbauer parameters", "of": {"nucleus": "197Au"}, "method": {"name": "r²SCAN", "program": "dft", "known_error": "Those of linear gold(I) were 11 to 38% too small, and those of square-planar gold(III) up to 1.9 mm/s off, most of all where the measured one is near zero. These runs use the DFT code's usual PAW data, as the ground state did."}, "notes": ["The hyperfine field rests on the calculated magnetic order, leaves out its orbital and dipolar parts, which can be as large, and isn't given as a value. It has hardly been tested at this nucleus, and may be several times off.", "Spin–orbit coupling is left out, which can move the gradients at and beside Au. In our tests it moved some heavy elements' by next to nothing, and Bi's in Bi₂Se₃ by over half.", "The gradients are those of the magnetic state, whose order, uneven filling of the orbitals or slight distortion can give a site a gradient or an asymmetry that the structure's symmetry forbids.", "The line was fitted to shifts from −1.47 to +2.45 mm/s, so one outside that range may be further off.", "The remaining notes are on the crystal's structure and ground state.", "r²SCAN can give a metal moments that are too large, or that the real one lacks, and can choose the wrong order."], "values": {"sites": {"Au": {"isomer_shift_mm_per_s": null, "quadrupole_splitting_mm_per_s": -2.43, "Vzz_1e21_V_per_m2": -21.8, "asymmetry": 0.57, "Vzz_axis": "along b", "contact_hyperfine_field_T": null}}}, "structure": {"cell": {"a": 17.559, "b": 5.119, "c": 6.799, "beta": 105.88}, "sites": [["Y", "4i", 0.089, 0, 0.438], ["Y", "4i", 0.1615, 0, 0.9683], ["Y", "4i", 0.297, 0, 0.6833], ["Y", "4i", 0.4689, 0, 0.2096], ["Ni", "2a", 0, 0, 0], ["Au", "4i", 0.3126, 0, 0.2757]], "relaxed_in": "r²SCAN", "starting_structure": "a guess, made by putting other elements into a known structure and scaling its cell"}, "ground_state": {"method": "r²SCAN", "program": "dft", "energy_above_hull_meV_per_atom": 62, "magnetic_order": "antiferromagnetic"}, "notes_on_the_results": {"notes": ["The parameters are for atoms at rest. Velocities are for the γ ray of 77.3 keV. The splitting has the sign of eQVzz, for the ground level's tabulated quadrupole moment Q of +547 mb (Stone, IAEA, INDC(NDS)-0833, 2021).", "At Au the isomer shift comes out as +5.94 mm/s.", "At Au the calculation gives a contact hyperfine field of size 3.3 T.", "By Löwdin's projections in the DFT code, Au's d orbitals hold 9.50 electrons, and dxy + dx²−y² − (dxz + dyz)/2 − dz² is 0.00, with z along the axis of Vzz. These counts move charge from anions to cations, so they compare only between sites with like neighbours, and to about 0.03 electron. A positive imbalance makes Vzz more positive, but uneven p orbitals, which aren't counted, often outweigh it.", "The isomer shift is against a source in Pt, from the density at the nucleus by a straight line that is fitted to the measured shifts of 12 sites. It misses those by nearly a fifth of their range, so the shift isn't given as a value."]}, "run_times": {"this_property": ["r²SCAN single point with electric field gradients (22 atoms, 336 k-points, spin-polarised): 7.4 min on 16 vCPUs (Intel Xeon).", "r²SCAN single point with electric field gradients on a coarser k-mesh as a check (22 atoms, 168 k-points, spin-polarised): 2.6 min on 16 vCPUs (Intel Xeon).", "r²SCAN single point, with its SCF unconverged (22 atoms, 160 k-points, spin-polarised): 13 min on 16 vCPUs (AMD EPYC).", "r²SCAN single point (22 atoms, 160 k-points, spin-polarised): 6.8 min on 32 vCPUs (AMD EPYC).", "Together these used 9.6 vCPU-hours."]}}